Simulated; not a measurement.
{"formula": "CsPbYI6", "space_group": "P312", "property": "band gap", "method": {"name": "HSE06, without phonons or spin–orbit coupling, but for the values that name the coupling", "program": "dft", "known_error": "In our tests on ten halides of Tl or Pb, HSE06 without spin–orbit coupling missed the measured gap by 0.3 eV on average, either way."}, "notes": ["HSE06's band edges were sought on its k-mesh, at points where the ground state's bands lie at or near their edges, and where its own levels pointed to a narrower gap. So a place that symmetry doesn't fix is usually taken from those bands, and is only rough.", "The change that spin–orbit coupling makes to the gap is from HSE06 made self-consistent with it.", "In our tests on five halides of Tl or Pb, HSE06's gap with the coupling was 0.4 to 1.0 eV narrower than the measured one.", "Coordinates of k are in the reciprocal axes of the conventional cell."], "values": {"band_gap_eV": 3.97, "gap_type": "direct", "valence_top_at": "near k = (0.33, 0.33, 0.32)", "conduction_bottom_at": "near k = (0.33, 0.33, 0.32)", "least_direct_gap_eV": 3.97, "band_gap_with_spin_orbit_eV": 3.09, "least_direct_gap_with_spin_orbit_eV": 3.09}, "structure": {"cell": {"a": 8.143, "c": 7.832}, "sites": [["Cs", "1a", 0, 0, 0], ["Pb", "1d", "1/3", "2/3", 0.5], ["Y", "1f", "2/3", "1/3", 0.5], ["I", "6l", 0.39, 0.0168, 0.732]], "relaxed_in": "r²SCAN+rVV10", "starting_structure": "a calculated one from the Alexandria database"}, "ground_state": {"method": "r²SCAN+rVV10", "program": "dft", "energy_above_hull_meV_per_atom": 45, "band_gap_eV": 3.5, "band_gap_with_spin_orbit_eV": 2.7, "magnetic_order": "none"}, "run_times": {"this_property": ["HSE06 single point with band energies, 2 runs (9 atoms, 12 k-points): 18 s (bands at 3 k-points) and 49 s (bands at 6 k-points) on 16 vCPUs.", "HSE06+SOC single point with band energies (9 atoms, 12 k-points, bands at 3 k-points): 3.6 min on 32 vCPUs (Intel Xeon).", "Together these used 2.2 vCPU-hours."]}}